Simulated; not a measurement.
{"formula": "HoB2", "space_group": "P6/mmm", "property": "relaxed structure and ground state", "method": {"name": "PBEsol", "program": "our DFT code", "in_general": "The crystal is relaxed with density functional theory in our DFT code, a plane-wave PAW code, using PBEsol, a GGA functional, with spin. DFT starts from a learned potential's guess (PET-MAD or PET-OMat) where that lies near the starting structure, and from the starting structure too where the guess goes far. A few collinear magnetic orders are tried wherever a moment survives, and the relaxation keeps the starting symmetry unless such an order lowers it. All this is at 0 K, for perfectly ordered crystals, without zero-point energy, spin–orbit coupling, a Hubbard U or long-range dispersion forces.", "caveats": ["Holding 4f in the core can leave false steps in formation energy against La and Lu, which keep it in the valence. We haven't measured them in PBEsol. A frozen 4f shell overstates the lanthanides' contraction. In our r²SCAN tests against measured cells, insulators' volumes were typically 2% too large with Pr or Nd and 1 to 2% too small with Dy to Tm, against 0.5% too large with Y, La or Lu.", "Our PAW files hold the 4f electrons of Ho in the core, as those of a trivalent ion, so its 4f moments and levels are left out unless a method treats that shell by name."]}, "notes": ["Ho is calculated as trivalent, with its 4f electrons held in the core, so their moment and levels are left out. Its PAW file is pslibrary's, regenerated by Quantum ESPRESSO 7.5's atomic code with an added f projector that was set by agreement with VASP.", "Holding 4f in the core can leave false steps in formation energy against La and Lu, which keep it in the valence. We haven't measured them in PBEsol. A frozen 4f shell overstates the lanthanides' contraction. In our r²SCAN tests against measured cells, insulators' volumes were typically 2% too large with Pr or Nd and 1 to 2% too small with Dy to Tm, against 0.5% too large with Y, La or Lu."], "structure": {"cell": {"a": 3.256, "c": 3.793}, "sites": [["Ho", "1a", 0, 0, 0], ["B", "2d", "1/3", "2/3", 0.5]], "relaxed_in": "PBEsol", "starting_structure": "a measured one from the Crystallography Open Database", "before_relaxation": {"space_group": "P6/mmm", "cell": {"a": 3.281, "c": 3.813}, "sites": [["Ho", "1a", 0, 0, 0], ["B", "2d", "1/3", "2/3", 0.5]]}}, "values": {"volume_Å3_per_atom": 11.61, "density_g_per_cm3": 8.89, "formation_energy_eV_per_atom": -0.656, "band_gap_eV": 0.0, "magnetic_order_without_4f_moments": "none"}, "measured": ["Measured at an unlisted temperature: a = 3.281 Å and c = 3.813 Å (Institute of Physics, Conference Series 37, 255, 1978; COD 1510717). The relaxed volume is 2.0% smaller."], "notes_on_the_results": {"notes": ["Relaxed HoB₂: space group P6/mmm, 3 atoms in the primitive cell, 11.61 Å³ per atom, 8.89 g/cm³", "Neighbours: Ho has 12 B at 2.67 Å and 6 Ho at 3.26 Å. B has 3 B at 1.88 Å and 6 Ho at 2.67 Å.", "Formation energy: −0.656 eV per atom, from hcp Ho (space group P6_3/mmc) and α-rhombohedral B (space group R-3m).", "Magnetism: no moments. No lower state came from starting with parallel spins. Ho's 4f moment is left out, since its 4f electrons are held in the core.", "Band gap (PBEsol): none, so it is a metal. The density of states at the Fermi level, averaged over about 0.1 eV, is 0.33 per eV per atom."]}, "run_times": {"this_calculation": ["Our DFT code, PBEsol single point, 4 runs (3 atoms): from 1 s (294 k-points, spin-polarised) to 2 s (1,089 k-points, spin-polarised, light settings) on 4 vCPUs (AMD EPYC), summing to 5 s.", "Our DFT code, PBEsol relaxation, 2 runs (3 atoms): 3 s (1,440 k-points, 6 steps) and 9 s (7,200 k-points, 5 steps) on 4 vCPUs (AMD EPYC).", "Our DFT code, PBEsol single point with band energies (3 atoms, 1,584 k-points, bands at 414 k-points): 1 s on 4 vCPUs (AMD EPYC).", "Together these used 72 vCPU-seconds."]}}